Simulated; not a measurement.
{"formula": "Sc14ZrTi", "space_group": "Amm2", "property": "relaxed structure and formation energy", "method": {"name": "r²SCAN", "program": "dft", "known_error": "On alloys and other crystals with few anions or none in our tests, it missed measured formation enthalpies by 0.05 eV per atom and volumes by 1.5% on average. Its competing phases and elements may have used any of our builds. Put on one zero, their energies agreed within 0.13 meV per atom in nine of ten, but about one magnetic run in fifty ended in another state."}, "notes": ["A learned potential took the relaxation's first steps, and DFT finished it. No distortion of lower symmetry was looked for, except any that an order of spins or orbitals brings, so the crystal may be unstable against one.", "The hull is built from a list of measured and predicted phases of these elements, in the same method. Most of those were relaxed by a learned potential and then loosely by DFT, which in a few left the potential's cell as it was.", "In our tests the cohesive energies of 22 transition metals missed by 0.4 eV per atom on average, and a compound carries its elements' errors in proportion.", "The states at the Fermi level are averaged over about 0.1 eV.", "A label such as Sc1 counts that element's sites, in the structure's order.", "Our list of phases has no other structure of this formula, so none was compared.", "r²SCAN can give a metal moments that are too large, or that the real one lacks, and can choose the wrong order."], "structure": {"cell": {"a": 10.481, "b": 6.529, "c": 11.369}, "sites": [["Sc", "2a", 0, 0, 0], ["Sc", "2a", 0, 0, 0.5003], ["Sc", "4c", 0.2536, 0, 0.1652], ["Sc", "4c", 0.258, 0, 0.6634], ["Sc", "4d", 0, 0.2493, 0.7501], ["Sc", "4e", 0.5, 0.247, 0.2511], ["Sc", "8f", 0.2587, 0.248, 0.4184], ["Zr", "2b", 0.5, 0, 0.0016], ["Ti", "2b", 0.5, 0, 0.4987]], "relaxed_in": "r²SCAN", "before_relaxation": {"source": "a calculated one from the Alexandria database", "space_group": "Amm2", "cell": {"a": 10.232, "b": 6.548, "c": 11.387}, "sites": [["Sc", "2a", 0, 0, 0], ["Sc", "2a", 0, 0, 0.5003], ["Sc", "4c", 0.25, 0, 0.166], ["Sc", "4c", 0.2569, 0, 0.6641], ["Sc", "4d", 0, 0.2492, 0.7505], ["Sc", "4e", 0.5, 0.2467, 0.2512], ["Sc", "8f", 0.2584, 0.2478, 0.4184], ["Zr", "2b", 0.5, 0, 0.0023], ["Ti", "2b", 0.5, 0, 0.4988]]}}, "values": {"formation_energy_eV_per_atom": 0.024, "energy_above_hull_meV_per_atom": 25, "cohesive_energy_eV_per_atom": 4.15, "band_gap_eV": 0.0, "states_at_fermi_level_per_eV_per_atom": 0.88, "unenhanced_sommerfeld_coefficient_mJ_per_K2_per_mol_of_atoms": 2.08, "density_g_per_cm3": 3.28, "volume_Å3_per_atom": 24.31, "magnetic_order": "ferrimagnetic", "kind_of_order_is_decided_in_this_method": true, "net_moment_μB_per_formula_unit": 7.39, "dimensions_of_bonding": 3, "is_polar": true, "nearest_neighbours_Å": {"Sc–Ti": 3.14, "Sc–Sc": 3.16, "Sc–Zr": 3.16}, "neighbours": {"Sc1, Sc2 and Sc5": "12 Sc at 3.25 to 3.32 Å [anticuboctahedron]", "Sc3": "1 Zr at 3.18 Å and 11 Sc at 3.20 to 3.30 Å [anticuboctahedron]", "Sc4": "1 Ti at 3.15 Å and 11 Sc at 3.19 to 3.33 Å [anticuboctahedron]", "Sc6": "8 Sc at 3.16 to 3.30 Å, 2 Ti at 3.24 and 3.31 Å and 2 Zr at 3.26 and 3.29 Å [anticuboctahedron]", "Sc7": "1 Ti at 3.14 Å, 1 Zr at 3.16 Å and 10 Sc at 3.16 to 3.33 Å [anticuboctahedron]", "Zr": "10 Sc at 3.16 to 3.29 Å and 2 Ti at 3.26 Å [anticuboctahedron]", "Ti": "10 Sc at 3.14 to 3.31 Å and 2 Zr at 3.26 Å [anticuboctahedron]"}, "lowest_mixture_of_other_formulas": [{"formula": "Sc", "share_of_atoms": 0.867}, {"formula": "ScZr8", "space_group": "P6/mmm", "share_of_atoms": 0.07, "formation_energy_eV_per_atom": -0.02, "structure_is_by_analogy": true}, {"formula": "Ti", "share_of_atoms": 0.062}], "energy_above_that_mixture_meV_per_atom": 25}, "notes_on_the_results": {"notes": ["The formation energy is relative to hcp Sc (ferromagnetic in r²SCAN, unlike the real metal; the moments lower that metal by about 40 meV per Sc atom), ω-Zr (lower in r²SCAN than its usual form) and ω-Ti (lower in r²SCAN than its usual form)."]}, "run_times": {"relaxation_and_ground_state": ["The learned potential PET-MAD, first guess at the structure, which DFT may not use (16 atoms): 12 s on 4 vCPUs (AMD EPYC).", "r²SCAN single point, 2 runs (16 atoms): 26 s (108 k-points, light settings) and 41 s (24 k-points, spin-polarised) on 4 vCPUs (AMD EPYC).", "r²SCAN single point, 33 runs (spin-polarised): from 17 s (16 atoms, 108 k-points, light settings) to 9.0 min (32 atoms, 48 k-points, light settings) on 16 vCPUs, summing to 53 min.", "r²SCAN relaxation, 3 runs (spin-polarised): from 58 s (16 atoms, 108 k-points, 4 steps) to 2.0 min (32 atoms, 48 k-points, 5 steps) on 16 vCPUs (AMD EPYC), summing to 4.1 min.", "r²SCAN single point with band energies (16 atoms, 600 k-points, bands at 123 k-points, spin-polarised): 3.1 min on 16 vCPUs (AMD EPYC).", "Together these used 16 vCPU-hours."]}}